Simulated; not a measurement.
{"formula": "LaGaSe2", "space_group": "Pm", "property": "spin–orbit splittings at the band edges", "method": {"name": "r²SCAN with spin–orbit coupling", "program": "dft", "known_error": "In our tests on 11 semiconductors with no atom heavier than tellurium, r²SCAN's split-off energies were typically 5% under the measured ones (in Carrier and Wei, arXiv:cond-mat/0403409), while its gaps are usually too narrow, and its spin splittings have had only one test against measurement (Sakano et al., arXiv:1205.3005)."}, "notes": ["The bands, and so the gap, were made self-consistent with spin–orbit coupling, with no atom moved.", "Coordinates of k are in the reciprocal axes of the conventional cell."], "caution": "The crystal's structure or ground state is in some doubt; see the notes after the results.", "values": {"r²SCAN_gap_without_the_coupling_eV": 0.77, "r²SCAN_gap_with_the_coupling_eV": 0.76, "valence_top_at": "near k = (0, 0.49, 0.5)", "conduction_bottom_at": "near k = (0.01, 0, −0.36)", "valence_spin_splitting_meV": 7, "valence_spin_splitting_coefficient_α_eV_Å": 0.23, "conduction_spin_splitting_meV": 7}, "structure": {"cell": {"a": 4.212, "b": 4.24, "c": 5.866, "beta": 110.11}, "sites": [["La", "1a", 0, 0, 0], ["Ga", "1b", 0.3267, 0.5, 0.4151], ["Se", "1a", 0.7149, 0, 0.4231], ["Se", "1b", 0.4369, 0.5, 0.8574]], "relaxed_in": "r²SCAN+rVV10", "starting_structure": "a calculated one from the Alexandria database"}, "ground_state": {"method": "r²SCAN+rVV10", "program": "dft", "energy_above_hull_meV_per_atom": 28, "magnetic_order": "none"}, "notes_on_the_results": {"notes": ["Without the coupling, neither edge is a threefold level that lies clear of the other bands, so no split-off energy is given.", "Spins at the valence edge: the band's two branches lie 7.2 meV apart. The edge lies 0.015 Å⁻¹ from the zone-boundary point k = (0, 0.5, 0.5), where time reversal makes them meet, and 1.5 meV higher than the band there. Near that point they part by 2αk, with a linear coefficient α of 0.23 eV Å along [0 1 0], 0.11 roughly along [1 0 −1], and next to nothing at right angles to both. The spins circle round the point at right angles to k, in Rashba's pattern. Their component along any one axis makes up at most 82% of their squared length, with each direction of k weighted by its splitting squared. Rashba's pattern makes up 88% of the spins' squared length, with the same weights.", "Spins at the conduction edge: the band's two branches lie 6.6 meV apart. The edge lies 0.159 Å⁻¹ from the zone-boundary point k = (0, 0, 0.5), where time reversal makes them meet, and 39 meV lower than the band there. That is more than the splitting, so the edge has been moved by something else, and no linear coefficient describes it. Close to that point the band's branches part by 2αk, with α of 0.13 eV Å roughly along [1 0 0], under 0.05 along [0 1 0], and next to nothing at right angles to both, which doesn't count as the edge's.", "The remaining notes are on the crystal's structure and ground state.", "At its size, the gap in r²SCAN+rVV10 is typically 20 to 40% too narrow, by our tests, and can be under half the real one."]}, "run_times": {"this_property": ["r²SCAN single point, 2 runs (4 atoms): 6 s (96 k-points) and 13 s (400 k-points) on 4 vCPUs (AMD EPYC).", "r²SCAN single point with band energies, 3 runs (4 atoms, 216 k-points): from 11 s (bands at 10 k-points) to 24 s (bands at 358 k-points) on 4 vCPUs (AMD EPYC), summing to 47 s.", "r²SCAN+SOC single point with band energies (4 atoms, 160 k-points, with a search for the band edges over many further k-points): 18 s on 16 vCPUs (AMD EPYC).", "Together these used 9.2 vCPU-minutes."]}}